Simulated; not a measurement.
{"film": "amorphous Ga–Zn oxide (Ga:Zn = 1:1)", "defect": "one H in an oxygen vacancy", "method": "Plane-wave PAW DFT in VASP 6.6.1, with the potentials In_d, Ga_d_GW, Zn, O and H, at 450 eV, in a periodic amorphous cell of about 72 metal atoms, made self-consistent at the one k-point (¼, ¼, ¼). Each run begins with a rough one in PBEsol, which in a charged cell gives a BRMIX warning, as it starts from neutral atoms. Every run is a single point at a structure that r²SCAN relaxed in our DFT code, in a cell that a learned potential had quenched. A defect's structure is a minimum from a search about one site. It needn't be the lowest there, nor its charge the stable one. The cell has one defect for about 100 O, and a uniform background cancels any charge. Its O are matched to the perfect film's by the least movement, which also names any vacant site, and a distance from the defect is from the nearest of that site and its H. r²SCAN and LAK are meta-GGAs, and HSE06 is a screened hybrid. A shift is a core electron's binding energy, as XPS sees it, less its element's mean in the perfect cell. An initial-state shift has no hole, and is that of the depth of r²SCAN's 1s level, for the metals too. A shift with the hole comes from the cost in total energy of taking an electron from one atom's O 1s, In 3d, Ga 2p or Zn 2p shell and out of the cell, while the valence electrons relax, without spin, and the atoms and the other core electrons are held. That cost less the 1s level's depth is set against its mean over eight O, or two atoms of that metal, drawn at random from the perfect cell, and the difference is added to the initial-state shift. A defect's cell is aligned with the perfect one on the levels of the half of the atoms that lie furthest from the defect. The atoms described are any hydroxyl's O, the nearest metal to any H on metal and, where electrons are trapped, the nearby metal or pair of metals whose spheres gain most s electrons in r²SCAN. Beside an H, those must also match the metals that hold the electrons in our DFT code. If that leaves no O or no metal, the most changed one is added, which is that within 4 Å whose 1s level the defect moves most, up or down. In, Ga and Zn count as bonded to O within 2.65, 2.35 and 2.5 Å, and to H within 2.45, 2.2 and 2.25, and H to O within 1.3.", "film's_making": "The film is modelled by 8 cubic, periodic and stoichiometric cells of 162 atoms, with no surface and no hydrogen of their own. A learned potential cooled each from a melt, at 10 K/ps from 1,900 to 700 K, at no pressure. r²SCAN relaxed the cells to zero pressure, though a cube keeps a shear stress of about 1 GPa, and aged them: it put a vacancy (neutral, and +2) or a proton at each O, or a hydride beside each metal atom, relaxed, undid that and relaxed again, and kept any form that was over 0.04 eV lower with no O–O or metal–metal bond. A wider search can still find lower ones. A sputtered or ALD film isn't made so, and its structure may differ.", "known_errors": "An initial-state shift can have the wrong sign beside a defect: in our first 450 or so defects, r²SCAN's hole added 0.4 to 1.0 eV at a hydroxyl, and took 0.3 to 1.0 eV from a metal with trapped electrons, 0.2 ± 0.1 from a hydride's metal and 0.1 ± 0.2 from an O beside a vacancy. Beside a charged defect that was alone, with no free carriers, the shifts would be roughly 0.2 eV higher for each positive charge and lower for each negative one, which can be 100% of them, and that isn't added. The few drawn atoms leave the zero of the shifts with a hole unsure by about 0.04 eV, or 8% of a shift of 0.5 eV. In five defects' cells, a cutoff of 600 eV or four k-points moved r²SCAN's shifts by at most 0.01 eV, or 2% of their mean size. Between gases, such shifts were within about 5% of those of PySCF with all electrons, though each metal had only two or three gases. No larger cell was tried, and no second code has repeated a film.", "lab_check": "Against hydroxyls' measured O 1s shifts in eight crystalline hydroxides and oxyhydroxides, r²SCAN's were 14% (0.16 eV) off on average, mostly too small, which passes our bar of 25%. LAK's and HSE06's were 12% off. In amorphous InGaZnO₄, ZnGa₂O₄ and ZnAl₂O₄, seven separations of O 1s from a metal's line, less the same in that metal's own oxide, were 92% (0.23 eV) off in r²SCAN, which misses that bar, though the sources themselves scatter by 0.1 to 0.3 eV. The shifts of metal–metal bonds in GaSe and InSe had the right sign and were 33% too small, but are too few for a test. No shift at a vacancy or a hydride was checked.", "series": "XPS shifts: single H atoms in oxygen vacancies in amorphous Ga–Zn oxide (Ga:Zn = 1:1)", "cell": {"name": "cell 2, site 102", "atoms_with_no_defect": "Ga36 Zn36 O90", "side_Å": 12.53, "film's_density_g/cm³": 5.17}, "charge": "+1", "hydrogen_is": "H on metal", "metals_about_the_vacant_site_in_the_perfect_film": "Ga3", "atoms_within_4_Å_of_the_defect_or_described_below,_by_their_numbers_in_this_cell,_xyz_in_Å": "the vacant site: -0.28 0.10 0.04; H 161: 0.00 0.00 0.00; Ga 23: 0.44 1.16 -1.11; Ga 19: 0.97 -1.41 -0.25; O 130: 0.66 -2.11 1.37; O 139: 0.45 0.04 -2.58; Ga 24: -1.63 1.02 2.17; O 107: -0.94 2.37 -1.31; O 126: 1.82 2.08 -0.48; O 142: -2.75 1.33 0.71; O 108: 0.12 -2.43 -1.50; O 101: -0.30 2.29 1.94; O 110: 2.72 -0.97 -0.54; O 109: -1.10 -0.59 2.82; O 104: 1.96 0.17 2.23; Zn 36: 1.87 1.99 1.45; O 133: -2.05 -2.52 0.39; Ga 9: 0.71 -1.08 2.95; Zn 64: -2.89 1.55 -1.18; Ga 29: -0.71 -1.53 -3.04; Zn 71: -0.82 3.54 0.43; Zn 46: -2.17 -2.13 2.30; Zn 58: 3.61 -0.35 1.23; Ga 25: -1.06 -3.64 -0.63; O 78: -2.44 -2.11 -2.41", "atoms": [{"line": "O 1s of atom 142", "is": "the most changed O within 4 Å", "neighbours_(and_how_many_O_each_metal_has)": "Ga at 1.87 Å (4 O), Ga at 1.89 Å (4 O), Zn at 1.90 Å (4 O)", "from_the_defect_Å": 2.84, "in_the_perfect_film": "Ga at 1.84 Å (4 O), Ga at 1.87 Å (4 O), Zn at 1.95 Å (4 O)", "moved_from_there_Å": 0.07, "initial-state_shift_in_r²SCAN_eV": -0.04, "of_which_the_change_from_the_perfect_film_eV": -0.31, "shift_with_the_hole_eV": {"r²SCAN": 0.06, "LAK": 0.08, "HSE06": 0.07}}, {"line": "Ga 2p of atom 23", "is": "the nearest metal to an H on metal", "neighbours": "O at 1.78, 1.84 and 1.85 Å; H at 1.67 Å; nearest metal Ga at 2.76 Å", "from_the_defect_Å": 1.67, "in_the_perfect_film": "O at 1.79, 1.85, 1.85 and 1.85 Å; nearest metal Ga at 2.88 Å", "moved_from_there_Å": 0.16, "initial-state_shift_in_r²SCAN_eV": 0.63, "of_which_the_change_from_the_perfect_film_eV": 0.52, "shift_with_the_hole_eV": {"r²SCAN": 0.5, "LAK": 0.48, "HSE06": 0.52}}], "other_atoms_within_4_Å": {"columns": "the atom (and its neighbours), its distance from the defect in Å, its initial-state shift in r²SCAN, and the change in that from the perfect film, in eV", "rows": ["Ga 19 (3 O and 1 H, was 4 O) 1.73 0.52 0.48", "O 130 (Ga3) 2.60 -0.24 0.03", "O 139 (Ga3) 2.62 0.72 0.06", "Ga 24 (4 O) 2.68 0.03 -0.15", "O 107 (Ga2Zn2) 2.72 0.79 0.08", "O 126 (GaZn2) 2.81 -0.25 0.09", "O 108 (Ga3) 2.86 0.22 0.10", "O 101 (GaZn3) 2.89 0.49 0.10", "O 110 (Ga2Zn) 2.94 0.34 0.03", "O 109 (Ga2Zn) 2.98 0.16 -0.26", "O 104 (GaZn3) 2.98 -0.14 -0.03", "Zn 36 (5 O) 3.09 -0.22 0.05", "O 133 (Ga2Zn) 3.18 -0.44 -0.07", "Ga 9 (5 O) 3.22 -0.12 -0.21", "Zn 64 (4 O) 3.23 0.29 -0.09", "Ga 29 (5 O) 3.48 0.23 -0.04", "Zn 71 (4 O) 3.50 -0.05 0.00", "Zn 46 (4 O) 3.69 -0.09 -0.17", "Zn 58 (4 O) 3.83 0.08 -0.05", "Ga 25 (4 O) 3.84 -0.37 -0.06", "O 78 (Ga2Zn) 3.95 -0.24 0.01"]}, "initial-state_shifts_in_r²SCAN_of_the_cell's_89_O": {"mean_change_from_the_perfect_film_of_the_12_within_4_Å_eV": -0.01, "greatest_eV": {"here": 0.95, "at_the_same_sites_in_the_perfect_film": 0.87}, "number_over_+0.8_eV": {"here": 1, "at_the_same_sites_in_the_perfect_film": 2}}, "rough_addition_to_the_shifts_beside_the_defect_if_it_were_alone,_with_no_background_or_free_carriers,_as_a_point_charge_in_the_film's_calculated_static_permittivity_eV": 0.25, "mean_seconds_for_one_hole_on_16_vCPUs,_with_the_last_two_starting_from_r²SCAN's_orbitals": {"the start in PBEsol": 208, "r²SCAN": 225, "LAK": 248, "HSE06": 2188}, "run_times": ["r²SCAN ground state, with core levels and field gradients, in VASP, 2 runs (162 atoms): 400 to 682 s each on 16 vCPUs (AMD EPYC, Intel Xeon).", "single points with a core hole in r²SCAN, then LAK, then HSE06, in VASP, 2 runs (162 atoms): 2,825 to 2,915 s each on 16 vCPUs (AMD EPYC).", "LAK ground state, with core levels and field gradients, in VASP (162 atoms): 678 s on 16 vCPUs (AMD EPYC).", "HSE06 ground state, with core levels and field gradients, in VASP (162 atoms): 1,941 s on 16 vCPUs (Intel Xeon)."]}